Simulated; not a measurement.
{"formula": "TiRu4Al3", "space_group": "I4/mmm", "property": "surface energy and work function", "of": {"face": "(1 0 1)", "termination": "half a plane of Al, with Ru at 0.51 Å, Al at 1.00 Å, Ru at 1.49 Å and Ti at 2.00 Å beneath it as cut"}, "method": {"name": "r²SCAN on a slab", "program": "dft", "known_error": "In our r²SCAN tests, work functions were 0.2 eV too low on average and up to 0.7 (37 faces of 16 crystals), and five elements' mean surface energies within 21% of measurement; compounds' are untested."}, "notes": ["The surface stress is rough: in our test on one face of a metal, it went from 0.8 to 1.9 N/m with the mesh and the thickness.", "The cut leaves half of one plane on each side, and a face that ends in a whole plane can have very different values.", "The cut breaks 29.6 Ru–Al (2.58 to 2.62 Å), 18.5 Ru–Ru (3.01 to 3.05 Å), 11.1 Al–Al (2.99 to 3.01 Å), 7.4 Ti–Al (3.01 Å) and 7.4 Ti–Ru (2.62 Å) bonds per nm², for the two new faces together.", "The slab is bare and stoichiometric. A learned potential (PET-OMat) chose its cut and starting positions, from which r²SCAN relaxed it. A reconstruction may have been missed, and no other thickness was tried."], "structure": {"cell": {"a": 4.256, "c": 11.974}, "sites": [["Ti", "2a", 0, 0, 0], ["Ru", "8g", 0, 0.5, 0.1275], ["Al", "2b", 0, 0, 0.5], ["Al", "4e", 0, 0, 0.2505]], "relaxed_in": "r²SCAN", "starting_structure": "a calculated one from the Alexandria database", "slab": {"atoms": 48, "thickness_A": 12.0, "surface_cell": {"a": 4.26, "b": 12.71, "gamma": 90.0}}}, "values": {"surface_energy_J_per_m2": 2.94, "work_function_eV": 4.58, "tensile_surface_stress_averaged_over_directions_N_per_m": 2.2, "outer_atoms_move_out_from_slab_middle_A": {"Al": -0.2}}, "ground_state": {"method": "r²SCAN", "program": "dft", "energy_above_hull_meV_per_atom": 0, "magnetic_order": "none"}, "notes_on_the_results": {"notes": ["Another cut of this face gives 2.91 J/m², as the mean of its two sides.", "Another cut of this face gives 2.87 J/m², as the mean of its two sides."]}, "run_times": {"this_property": ["The learned potential PET-OMat, first guess at the structure, which DFT may not use (8 atoms): 11 s on 4 vCPUs (AMD EPYC).", "The learned potential PET-OMat, screening and relaxations of candidate slabs, 4 runs (at most 112 atoms): from 27 s (1 face) to 2.3 min (14 faces) on 16 vCPUs, summing to 4.1 min.", "r²SCAN relaxation in a fixed cell (40 atoms, 36 k-points, cell with vacuum, 5 steps): 87 s on 4 vCPUs (Intel Xeon 6975P-C).", "r²SCAN relaxation in a fixed cell, 4 runs (cell with vacuum): from 19 s (24 atoms, 81 k-points, 4 steps) to 1.7 min (48 atoms, 30 k-points, 6 steps) on 16 vCPUs (AMD EPYC), summing to 3.5 min.", "r²SCAN single point, 9 runs: from 18 s (24 atoms, 169 k-points, cell with vacuum) to 2.3 min (48 atoms, 63 k-points, cell with vacuum) on 16 vCPUs, summing to 6.6 min.", "r²SCAN single point (8 atoms, 1,859 k-points): 45 s on 4 vCPUs (Intel Xeon).", "Together these used 4.0 vCPU-hours.", "These runs were for 5 cuts of its faces together."]}}